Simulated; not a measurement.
{"formula": "CeSbN", "space_group": "P4/nmm", "property": "optical response and colour of a metal", "method": {"name": "r²SCAN", "program": "dft", "known_error": "In our tests on 21 metals, its reflectance near 633 nm missed the measured one by 4 percentage points in the median, but by 19 to 28 in copper, TiN and AuAl₂, and in an earlier test by 38 in VN."}, "notes": ["The spectrum is that of independent particles, without local fields or spin–orbit coupling. The free electrons' damping isn't calculated, but taken as 0.1 eV. The transitions between bands are smeared by 0.1 eV, and their lifetimes, which would smooth peaks and dips, are left out.", "A reflectance is a flat surface's at normal incidence, and the colour is that of its mirror reflection in daylight. They and ε are means over polarisations. The film is free-standing and has that mean ε, and the sunlight is AM1.5G. The sphere is far smaller than the wavelength, and a value for a range is a mean over photon energy. The dip is the lowest clear local minimum from 390 to 750 nm, and its place is only rough.", "Correlation, which makes the electrons of a narrow f band heavier, is left out, so the real plasma energies are probably lower. r²SCAN misplaces the f levels of Ce, so the transitions from or to them are unreliable.", "The lowest plasmon is taken as the first energy at which ε₁ rises through zero with an ε₂ under 2, or under 5 if that zero is sharp. The strongest peak of energy loss can lie far higher. Over 8 eV ε₁ often grazes zero, so the plasmon can be many eV wide, and another zero could have counted. Its energy hasn't been tested against measurement.", "The remaining notes are on the crystal's structure and ground state.", "r²SCAN leaves the 4f electron of trivalent Ce at the Fermi level, which can make an insulator a metal. A partly filled 4f shell has several states in r²SCAN, and a calculation can end in one that is up to 0.1 eV per atom above the lowest."], "caution": "The crystal's structure or ground state is in some doubt; see the notes after the results.", "values": {"unscreened_plasma_energy_of_free_electrons_eV": 2.9, "least_unscreened_plasma_energy_over_polarisations_eV": 0.26, "polarisation_of_plasmon_and_onset": "across c", "lowest_plasmon_eV": 14.87, "interband_onset_eV": null, "reflectance_percent": {"450 nm": 44, "550 nm": 54, "633 nm": 50, "650 nm": 49}, "permittivity_at_633_nm": {"ε1": 2.4, "ε2": 19}, "dip_in_reflectance": {"wavelength_nm": 670, "reflectance_percent": 48}, "interband_ε2": {"0.5 eV": 37, "0.75 eV": 40, "1 eV": 42, "1.25 eV": 23, "1.5 eV": 18, "2 eV": 19, "3 eV": 8.8, "5 eV": 6.8}, "colour_CIELAB": {"L*": 78, "a*": -6, "b*": 8, "C*": 10}, "sunlight_absorbed_by_an_opaque_piece_percent": 47, "daylight_through_a_10_nm_film_percent": 26, "width_of_hyperbolic_range_eV": 0.0, "absorption_of_a_small_sphere_in_water_um2_per_um3": {"400 to 700 nm": 18, "700 to 1350 nm": 5.1}, "mean_interband_ε2_from_800_to_2500_nm": 33}, "structure": {"origin_choice": 2, "cell": {"a": 4.109, "c": 7.788}, "sites": [["Ce", "2c", 0.25, 0.25, 0.1339], ["Sb", "2c", 0.25, 0.25, 0.5602], ["N", "2a", 0.75, 0.25, 0]], "relaxed_in": "r²SCAN", "starting_structure": "a calculated one from the Alexandria database"}, "ground_state": {"method": "r²SCAN", "program": "dft", "energy_above_hull_meV_per_atom": 0, "magnetic_order": "none"}, "notes_on_the_results": {"notes": ["The free electrons' plasma energy is 2.90 eV (3.5 across c and 0.3 along c). The plasmon is given for light polarised across c, where the crystal conducts best. That polarisation's ε₁ first rises through zero at 0.49 eV, but with an ε₂ of 59 that is too damped to count as a plasmon. The lowest zero that is sharp, or has little loss, is the plasmon at 14.87 eV.", "Up to 8 eV, the mean ε₂ of the transitions between bands has local peaks of 41 at 0.9 eV and 8.7 at 5.5 eV. For light polarised across c, the ε₂ of the transitions between bands is already over 1 at 0.3 eV, the lowest energy that is looked at, so no onset is given. A clear window, in which it stays under 1 just above the plasmon, is looked for only where the plasmon lies under 5 eV.", "At 633 nm, by axis, ε is −0.94 + 23i across c and 9.0 + 9.8i along c. Depending on the polarisation, it reflects 57% across c and 36% along c, a contrast of 20 points by the unrounded values.", "Between 0.5 and 5 eV, a small sphere of it in water absorbs with its most prominent peak at 4.57 eV, where its cross-section for each volume is 78 μm² per μm³ and ε is −2.6 + 4.3i for the polarisation that absorbs most. The sphere's plasmon needs ε₁ near −3.5 and a small ε₂.", "From 1.92 eV to 5.60 eV, ε₁ is negative for one polarisation and positive for another, and that is the widest of several such stretches. But to count as hyperbolic it has to be larger in size than ε₂ in both, and no such range is 0.05 eV wide. Within that stretch it comes nearest at 4.48 eV, where ε is −3.4 + 4.9i across c and 8.0 + 5.3i along c.", "The remaining notes are on the crystal's structure and ground state.", "Spin–orbit coupling takes the ground state's density of states at the Fermi level from 0.47 to 0.66 per eV per atom. So large a change may come from a sharp peak, and is then unreliable."]}, "run_times": {"this_property": ["r²SCAN single point with independent-particle optics (6 atoms, 486 k-points, 95 bands, k·p interpolation between the k-points): 3.4 min on 4 vCPUs (Intel Xeon)."]}}